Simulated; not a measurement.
{"film": "amorphous MgAl₂O₄", "guest": "Pt", "method": "Plane-wave PAW DFT in our DFT code, at Γ, in fixed periodic cells with one added atom of the guest. Many starts were proposed by a learned potential, and r²SCAN found every structure here, with a cutoff of 330 eV, coarse grids and a held total spin. Energies are single points at those structures, with a free spin and the program's search for lower electronic states, in r²SCAN, r²SCAN+rVV10 and PBEsol at 570 eV, and in HSE06 and DD-PBE0 at 510 eV. (The cutoffs are smooth, and the program's warnings quote their upper ends, 10% higher.) Another method may prefer another site, spin or path than r²SCAN's. DD-PBE0 is PBE0 with 1/ε∞ of exact exchange, here 0.36. A full shell with a wide gap was tested for a magnetic state only in r²SCAN. There is no spin–orbit coupling, and no thermal or zero-point term. A cell's highest filled and lowest empty Kohn–Sham levels are given where they lie at the guest, shifted for its images, which can put them outside the gap.", "cells": "The film is modelled by 6 periodic cells, with no surface, which were chosen from 8 for a low energy and a wide gap. First the learned potential PET-MAD-S 1.6 quenched them from the melt at a median rate of about 60 K/ps, with springs to keep hot anions from pairing. r²SCAN, in an earlier build of our DFT code, then aged each by keeping whichever of over 100 local disturbances lowered it, and r²SCAN+rVV10 relaxed it to zero stress. This record uses 2 of them.", "check_against_measurements": "We found no measured energy of solution or charge level to check these against. Ten ions' bonds in silica, two silicate glasses and As₂Se₃ were a mean of 3.7% from those in X-ray absorption, and mostly too long, which missed our mark of 3%. The measured ions have compensating charges nearby, which these lack, and six are in a glass of another composition.", "known_errors": "Cells scatter by a median 0.14 eV, and in 10 trials another seed's first search moved the stablest energy by a mean of 0.15 eV (each about 6% of a typical one), and at worst by 0.65 eV. In cells four times as large, 9 energies at charge +1 moved by a mean of 0.02 eV (about 1%), 16 at +2 by 0.10 eV (2%), and 10 at higher charges by 0.25 eV (5%), and at worst by 0.53 eV. About a tenth of charged sites have a potential that is centred away from the guest, and can be further off. VASP's r²SCAN, at the same structures, differed from 21 energies of solution by a mean of 0.04 eV (1.5%). A search twice as hard found a site over 0.1 eV lower for 16 of 81 charges, and ended that much higher for 3. Real films have rarer and deeper sites, and other defects, than a few small cells do, and their density may differ.", "film_alone": {"atoms_in_a_cell": {"Al": 30, "Mg": 15, "O": 60}, "density_g_per_cm3": 3.11, "r²SCAN_permittivity_at_Γ_as_a_median_of_three_cells": {"static": 8.49, "optical": 2.79}, "gap_at_Γ_eV": {"r²SCAN": 4.29, "r²SCAN+rVV10": 4.22, "PBEsol": 3.54, "HSE06": 5.33, "DD-PBE0": 7.17}}, "definitions": "An energy of solution is that of moving one atom from its own crystal (fcc Pt, relaxed in each semilocal method on a dense mesh), or from the vacuum, to the lowest site found in a cell. Any electrons go to or from the middle of that method's gap. A real contact sets another Fermi level, and each eV higher adds the charge × 1 eV, so a negative energy needn't mean that the metal dissolves. A charge is the whole cell's, and needn't be the guest's oxidation state. Its images are corrected by Kumagai and Oba's scheme. Charges from −1 to +4 were tried. A learned potential relaxed over 100 starts in a cell, in its voids and its bonds, and at each charge r²SCAN relaxed the lowest few and some others. In cell 1 r²SCAN also started from low sites found there for Co, Ir and W. In cell 2 r²SCAN also started from low sites found there for W, Mo and Zn. The guest replaces no atom, so a slow reaction with the film could end lower. A charge has values only if r²SCAN leaves no loose electron, hole or spin in the film in at least half of the cells, though the film's own bonds may take up or give a pair of electrons. A level under 0 or over the gap lies in a band. Two of the film's atoms count as bonded up to 0.33 Å over their covalent radii's sum, unless both are Si, Ge, B or P and they share two or more N, O or C neighbours. A bond is listed as broken or made only if their distance also changes by over 0.5 Å, and a metal's contacts with metals, Si or Ge aren't listed.", "stablest_charge_at_mid-gap": {"r²SCAN": "0", "r²SCAN+rVV10": "0", "PBEsol": "0", "HSE06": "0", "DD-PBE0": "+2"}, "its_mean_energy_of_solution_eV": {"from_its_crystal": {"r²SCAN": 2.85, "r²SCAN+rVV10": 2.8, "PBEsol": 2.7}, "from_the_free_atom": {"r²SCAN": -2.81, "r²SCAN+rVV10": -3.31, "PBEsol": -3.71, "HSE06": -2.09, "DD-PBE0": -2.15}}, "references'_moments_μB": {"the_free_atom": 2.0}, "mean_charge_levels_over_the_valence_edge_eV": {"r²SCAN": {"+4/+2": 0.05, "+2/0": 1.67, "0/−1": 3.51}, "r²SCAN+rVV10": {"+4/+2": 0.05, "+2/0": 1.67, "0/−1": 3.5}, "PBEsol": {"+4/+2": -0.1, "+2/0": 1.41, "0/−1": 3.43}, "HSE06": {"+4/+2": 0.79, "+2/0": 2.56, "0/−1": 4.5}, "DD-PBE0": {"+4/+2": 1.81, "+2/0": 3.7, "0/−1": 5.66}}, "methods_agree_on": {"the_stablest_charge": false, "the_sign_from_its_crystal": true, "the_sign_from_the_free_atom": true}, "by_charge": {"−1": {"mean_from_its_crystal_eV": {"r²SCAN": 4.22, "r²SCAN+rVV10": 4.19, "PBEsol": 4.36}, "mean_from_the_free_atom_eV": {"r²SCAN": -1.45, "r²SCAN+rVV10": -1.92, "PBEsol": -2.05, "HSE06": -0.26, "DD-PBE0": 0.14}, "r²SCAN_lowest_sites": {"cell 1": {"from_its_crystal_eV": 4.61, "charge_correction_in_that_eV": 0.19, "film's_bonds_changed": {"broken": {"Al–O": 1}, "made": {"Al–O": 1, "Mg–O": 2}}, "neighbours_Å": "O 2.31, Al 2.43, Mg 2.60, Al 2.63, Al 2.65, Al 2.95, Mg 3.29", "guest's_Bader_charge_e": -1.05, "cell's_moment_μB": 1.0, "guest's_Hirshfeld_moment_μB": 0.52, "highest_filled_level": {"over_the_film's_valence_edge_eV": 1.89, "share_on_the_guest": 0.38}, "lowest_empty_level": {"over_the_film's_valence_edge_eV": 3.15, "share_on_the_guest": 0.49}, "atoms_within_3.6_Å_of_the_guest_xyz": "O -1.27 0.34 -1.90; Al -2.28 0.34 0.74; Mg 0.17 1.69 -1.97; Al -0.58 -1.26 -2.23; Al 1.85 1.77 0.66; O -0.83 -2.57 -1.06; O 1.02 1.50 2.31; Al 2.55 -1.25 0.81; O -1.57 0.36 2.48; O 1.96 -2.21 -0.61; O -2.43 -1.51 0.97; O 1.69 2.38 -0.97; O 3.03 0.44 0.48; O 1.68 -1.48 2.31; O -2.17 2.20 0.91; Al -0.86 2.17 2.26; Mg 0.33 -0.27 3.26; O 1.05 -1.07 -2.93; Al 0.51 -3.28 -0.20"}, "cell 2": {"from_its_crystal_eV": 3.83, "charge_correction_in_that_eV": 0.07, "film's_bonds_changed": {"broken": {"Al–O": 2, "Mg–O": 2}, "made": {"Al–O": 1, "Mg–O": 2}}, "neighbours_Å": "Al 2.36, O 2.48, Al 2.70, Mg 2.85", "guest's_Bader_charge_e": -0.9, "cell's_moment_μB": 1.0, "guest's_Hirshfeld_moment_μB": 0.64, "highest_filled_level": {"over_the_film's_valence_edge_eV": 1.57, "share_on_the_guest": 0.42}, "lowest_empty_level": {"over_the_film's_valence_edge_eV": 2.81, "share_on_the_guest": 0.61}, "atoms_within_3.6_Å_of_the_guest_xyz": "Al -1.02 -0.24 2.12; O 1.30 2.11 -0.06; Al 1.79 -1.65 1.18; O -1.31 0.54 -2.35; O 2.32 -1.49 -0.62; O 1.26 0.61 -2.49; Mg 1.65 1.49 1.79; O -0.24 -2.19 -1.90; O -0.16 1.22 2.74; O 0.48 -2.82 1.07; Al -1.53 -1.19 -2.54; O 2.90 -0.10 1.41; Al 2.18 1.78 -1.63; Mg 1.53 -1.43 -2.51; Al 0.14 -3.29 -0.58; O -2.65 -0.98 1.82; Al -2.65 1.48 -1.81; Mg -3.52 -0.66 0.12"}}}, "0": {"mean_from_its_crystal_eV": {"r²SCAN": 2.85, "r²SCAN+rVV10": 2.8, "PBEsol": 2.7}, "mean_from_the_free_atom_eV": {"r²SCAN": -2.81, "r²SCAN+rVV10": -3.31, "PBEsol": -3.71, "HSE06": -2.09, "DD-PBE0": -1.93}, "r²SCAN_lowest_sites": {"cell 1": {"from_its_crystal_eV": 3.0, "film's_bonds_changed": "none", "neighbours_Å": "O 2.03, O 2.04, Al 2.73", "guest's_Bader_charge_e": -0.36, "cell's_moment_μB": 0, "highest_filled_level": {"over_the_film's_valence_edge_eV": 1.27, "share_on_the_guest": 0.63}, "atoms_within_3.6_Å_of_the_guest_xyz": "O 0.52 1.88 -0.56; O -0.87 -1.55 1.00; Al -0.92 1.85 -1.66; Al -1.18 -0.35 2.37; Al 2.25 -1.20 -0.96; Mg -0.20 2.56 1.19; O 2.41 -1.32 0.90; O -2.47 1.55 -0.61; O -2.05 -1.43 -1.69; Mg 0.91 -2.29 1.74; O -1.26 1.39 2.38; Al 2.28 1.97 -0.72; O 2.82 0.50 -1.41; Al -3.01 -0.07 -1.08; Al -2.13 -2.40 0.04; O -1.51 0.78 -2.94; O 1.51 -3.00 -0.94; O 0.23 -1.02 3.35; O 2.06 0.75 2.79; O 1.74 -1.38 -2.76"}, "cell 2": {"from_its_crystal_eV": 2.7, "film's_bonds_changed": {"broken": {"Mg–O": 1}, "made": {"Mg–O": 2}}, "neighbours_Å": "O 2.02, O 2.04, Al 2.41, O 2.55, Al 2.58, Al 3.00", "guest's_Bader_charge_e": -0.45, "cell's_moment_μB": 0, "highest_filled_level": {"over_the_film's_valence_edge_eV": 1.03, "share_on_the_guest": 0.5}, "atoms_within_3.6_Å_of_the_guest_xyz": "O -1.44 0.83 1.14; O 1.21 -0.72 -1.48; Al 0.99 -2.18 -0.28; O -0.98 0.76 -2.23; Al -0.59 -1.03 -2.29; Al -0.28 2.12 1.62; O 1.21 1.36 2.14; Mg 2.37 0.93 -1.38; Al 0.94 -0.24 2.83; Mg -2.67 0.71 -1.29; O -0.32 -2.71 -1.43; O -2.38 -1.88 0.61; O -0.72 -1.05 2.89; Al -1.18 -2.37 1.75; O 0.39 -3.08 1.24; Al -1.98 0.39 2.85; O -2.37 -1.32 -2.25; O -0.37 3.50 0.64; Al -0.02 1.92 -3.03"}}}, "+1": {"mean_from_its_crystal_eV": {"r²SCAN": 3.48, "r²SCAN+rVV10": 3.39, "PBEsol": 3.48}, "mean_from_the_free_atom_eV": {"r²SCAN": -2.19, "r²SCAN+rVV10": -2.72, "PBEsol": -2.94, "HSE06": -1.81, "DD-PBE0": -1.92}, "r²SCAN_lowest_sites": {"cell 1": {"from_its_crystal_eV": 3.66, "charge_correction_in_that_eV": 0.19, "film's_bonds_changed": "none", "neighbours_Å": "O 2.04, O 2.04, O 2.39", "guest's_Bader_charge_e": 0.23, "cell's_moment_μB": 1.0, "guest's_Hirshfeld_moment_μB": 0.65, "highest_filled_level": {"over_the_film's_valence_edge_eV": 0.45, "share_on_the_guest": 0.51}, "lowest_empty_level": {"over_the_film's_valence_edge_eV": 1.88, "share_on_the_guest": 0.6}, "atoms_within_3.6_Å_of_the_guest_xyz": "O -0.97 -1.52 0.95; O 0.47 1.87 -0.66; O 2.03 -1.04 0.70; Al -1.29 -0.32 2.33; Al 2.23 -1.20 -1.17; Al -0.91 1.95 -1.84; Mg -0.27 2.61 1.07; O -2.37 1.50 -0.68; Mg 0.80 -2.29 1.68; O -1.31 1.42 2.26; O -2.01 -1.35 -1.76; Al 2.24 2.01 -0.86; O 2.74 0.53 -1.56; Al -2.19 -2.37 -0.08; Al -3.06 -0.04 -1.24; O 0.16 -0.97 3.25; O 1.95 0.84 2.67; O -1.53 0.82 -3.04; O 1.51 -2.97 -1.09; O 1.64 -1.32 -2.90"}, "cell 2": {"from_its_crystal_eV": 3.29, "charge_correction_in_that_eV": 0.17, "film's_bonds_changed": "none", "neighbours_Å": "O 2.13, O 2.16, O 2.33", "guest's_Bader_charge_e": 0.35, "cell's_moment_μB": 1.0, "guest's_Hirshfeld_moment_μB": 0.7, "highest_filled_level": {"over_the_film's_valence_edge_eV": 0.88, "share_on_the_guest": 0.59}, "lowest_empty_level": {"over_the_film's_valence_edge_eV": 2.43, "share_on_the_guest": 0.64}, "atoms_within_3.6_Å_of_the_guest_xyz": "O 0.29 0.23 2.09; O -0.54 -0.29 -2.07; O 1.97 1.24 0.02; O -2.62 0.45 -0.10; Al -2.04 0.61 -1.75; Mg 2.30 0.72 1.95; Mg -2.73 -1.51 0.20; Al -0.87 -0.87 2.95; Al 1.34 2.91 0.02; O 2.05 -0.17 -2.56; Al -0.24 2.07 2.56; Al -0.75 -2.06 -2.51; O -0.01 3.15 1.14; Al 2.85 0.92 -1.53; O -1.98 -1.90 1.98; O -1.96 1.54 2.36; Al -2.81 1.89 0.90; O -2.14 -2.45 -1.40; O 0.56 -2.98 -1.85"}}}, "+2": {"mean_from_its_crystal_eV": {"r²SCAN": 3.8, "r²SCAN+rVV10": 3.67, "PBEsol": 3.42}, "mean_from_the_free_atom_eV": {"r²SCAN": -1.87, "r²SCAN+rVV10": -2.44, "PBEsol": -2.99, "HSE06": -1.89, "DD-PBE0": -2.15}, "r²SCAN_lowest_sites": {"cell 1": {"from_its_crystal_eV": 3.99, "charge_correction_in_that_eV": 0.6, "film's_bonds_changed": {"broken": {"Al–O": 4, "Mg–O": 6}, "made": {"Al–O": 5, "Mg–O": 10}}, "neighbours_Å": "O 1.99, O 2.05, O 2.12, O 2.12, Al 3.15", "guest's_Bader_charge_e": 0.69, "cell's_moment_μB": 0, "highest_filled_level": {"over_the_film's_valence_edge_eV": -0.06, "share_on_the_guest": 0.55}, "lowest_empty_level": {"over_the_film's_valence_edge_eV": 2.54, "share_on_the_guest": 0.5}, "atoms_within_3.6_Å_of_the_guest_xyz": "O -1.46 1.35 0.00; O 1.77 -1.02 0.20; O -0.93 -0.63 -1.79; O -0.17 0.37 2.08; Al -1.91 0.78 1.69; Al -0.29 2.69 -0.03; Mg -1.89 -1.89 -0.57; O -2.77 -0.70 0.99; O -0.12 -3.02 -0.24; O 2.50 0.58 -1.62; O 0.19 2.62 -1.72; Al 1.27 1.46 -2.49; Al 2.43 -1.26 -1.59; Al 1.49 -2.78 0.54; Mg 3.17 0.60 0.42; O 0.99 2.91 1.13; Mg 1.21 1.67 2.67; Al -0.35 -0.99 -3.41"}, "cell 2": {"from_its_crystal_eV": 3.6, "charge_correction_in_that_eV": 0.67, "film's_bonds_changed": {"broken": {"Mg–O": 4}, "made": {"Mg–O": 5}}, "neighbours_Å": "O 2.00, O 2.01, O 2.07, O 2.15, Mg 2.81", "guest's_Bader_charge_e": 0.75, "cell's_moment_μB": 0, "highest_filled_level": {"over_the_film's_valence_edge_eV": -0.18, "share_on_the_guest": 0.58}, "lowest_empty_level": {"over_the_film's_valence_edge_eV": 2.94, "share_on_the_guest": 0.53}, "atoms_within_3.6_Å_of_the_guest_xyz": "O 1.66 0.98 0.54; O -0.87 1.56 0.91; O -2.01 -0.46 -0.22; O 1.31 -1.52 -0.78; Mg -0.50 -1.97 1.93; Mg 1.30 0.40 2.51; Al -2.53 1.32 0.12; O -0.57 0.41 -2.83; Mg 0.74 2.80 0.38; O -0.71 -0.17 2.90; Al 2.15 -2.07 0.71; O 1.43 -1.62 2.23; Al -0.94 2.08 -2.45; O 0.42 2.93 -1.62; Al 3.33 0.64 0.14; Al -1.55 1.45 2.76; Al 0.43 -3.29 -1.14; O 0.57 -3.43 0.70; O -2.29 2.38 -1.31; Al 2.01 -1.64 -2.49; Al -3.21 -1.54 0.54"}}}, "+3": {"mean_from_its_crystal_eV": {"r²SCAN": 6.11, "r²SCAN+rVV10": 5.95, "PBEsol": 5.61}, "mean_from_the_free_atom_eV": {"r²SCAN": 0.45, "r²SCAN+rVV10": -0.16, "PBEsol": -0.81, "HSE06": 0.31, "DD-PBE0": -0.04}, "r²SCAN_lowest_sites": {"cell 1": {"from_its_crystal_eV": 6.11, "charge_correction_in_that_eV": 1.45, "film's_bonds_changed": {"broken": {"Mg–O": 5}, "made": {"Mg–O": 4}}, "neighbours_Å": "O 1.99, O 2.02, O 2.08, O 2.09, O 2.58, O 2.61", "guest's_Bader_charge_e": 1.19, "cell's_moment_μB": 1.0, "guest's_Hirshfeld_moment_μB": 0.61, "highest_filled_level": {"over_the_film's_valence_edge_eV": -0.99, "share_on_the_guest": 0.38}, "lowest_empty_level": {"over_the_film's_valence_edge_eV": 0.43, "share_on_the_guest": 0.57}, "atoms_within_3.6_Å_of_the_guest_xyz": "O 0.51 0.03 1.92; O -0.04 -0.30 -1.99; O -1.17 -1.47 0.87; O 1.42 1.48 -0.38; O 1.84 -1.70 -0.62; O -1.86 1.84 0.11; Al -0.33 1.50 2.40; Al 0.06 -1.74 2.28; Mg 1.60 0.81 -2.27; Mg 0.55 -2.19 -1.96; O -2.66 -0.67 -1.60; Al 2.82 1.22 0.86; O 0.25 2.95 1.57; Al -2.94 1.11 -1.22; Al -1.46 -0.10 -3.06; Al 1.02 3.25 0.00; Al 2.70 -1.97 0.85; O -2.06 1.06 2.67"}, "cell 2": {"from_its_crystal_eV": 6.12, "charge_correction_in_that_eV": 1.67, "film's_bonds_changed": {"broken": {"Mg–O": 4}, "made": {"Mg–O": 6}}, "neighbours_Å": "O 1.98, O 2.00, O 2.06, O 2.13, O 2.53, Mg 3.15", "guest's_Bader_charge_e": 1.16, "cell's_moment_μB": 1.0, "guest's_Hirshfeld_moment_μB": 0.59, "lowest_empty_level": {"over_the_film's_valence_edge_eV": -0.43, "share_on_the_guest": 0.56}, "atoms_within_3.6_Å_of_the_guest_xyz": "O 1.64 0.90 0.65; O -0.85 1.53 0.96; O -1.99 -0.48 -0.13; O 1.30 -1.55 -0.66; O -0.46 0.33 -2.46; Al -2.56 1.29 0.24; Mg 0.77 2.79 0.53; Mg 1.33 0.37 2.68; O -0.67 -0.22 2.98; O 1.46 -1.59 2.29; Mg -0.45 -2.16 2.25; Al 2.17 -2.13 0.82; Al -0.93 2.06 -2.27; O 0.43 2.90 -1.46; Al 3.34 0.57 0.26; O -2.30 2.34 -1.19; Al 0.45 -3.36 -1.00; Al -1.54 1.39 2.87; Al 2.05 -1.72 -2.36"}}}, "+4": {"mean_from_its_crystal_eV": {"r²SCAN": 7.98, "r²SCAN+rVV10": 7.78, "PBEsol": 7.16}, "mean_from_the_free_atom_eV": {"r²SCAN": 2.32, "r²SCAN+rVV10": 1.67, "PBEsol": 0.74, "HSE06": 1.85, "DD-PBE0": 1.39}, "r²SCAN_lowest_sites": {"cell 1": {"from_its_crystal_eV": 8.2, "charge_correction_in_that_eV": 2.63, "film's_bonds_changed": {"broken": {"Mg–O": 6}, "made": {"Mg–O": 7}}, "neighbours_Å": "O 1.98, O 2.02, O 2.04, O 2.07, O 2.10, O 2.17", "guest's_Bader_charge_e": 1.56, "cell's_moment_μB": 0, "highest_filled_level": {"over_the_film's_valence_edge_eV": -1.47, "share_on_the_guest": 0.16}, "lowest_empty_level": {"over_the_film's_valence_edge_eV": 0.84, "share_on_the_guest": 0.49}, "atoms_within_3.6_Å_of_the_guest_xyz": "O 0.49 0.02 1.92; O 0.05 -0.33 -1.99; O 1.28 -1.58 -0.14; O -1.24 -1.40 0.88; O 1.52 1.40 -0.36; O -1.46 1.61 0.01; Al -0.32 1.50 2.40; Al 0.08 -1.78 2.25; Mg 1.73 0.71 -2.25; Mg 0.63 -2.25 -1.92; O -2.51 -0.75 -1.58; Al -2.81 1.02 -1.21; Al 2.92 1.16 0.87; O 0.32 2.93 1.56; Al -1.38 -0.18 -3.07; Al 1.13 3.18 0.00; Al 2.60 -1.99 0.94; O -2.05 1.04 2.71; O -1.84 1.51 -2.66"}, "cell 2": {"from_its_crystal_eV": 7.77, "charge_correction_in_that_eV": 2.7, "film's_bonds_changed": {"broken": {"Al–O": 3, "Mg–O": 5}, "made": {"Al–O": 1, "Mg–O": 6}}, "neighbours_Å": "O 1.97, O 2.01, O 2.02, O 2.07, O 2.11, O 2.16", "guest's_Bader_charge_e": 1.52, "cell's_moment_μB": 0, "lowest_empty_level": {"over_the_film's_valence_edge_eV": 1.05, "share_on_the_guest": 0.47}, "atoms_within_3.6_Å_of_the_guest_xyz": "O -0.81 1.68 0.63; O -1.95 -0.47 -0.18; O 1.74 0.91 0.48; O -0.24 0.24 -2.05; O -0.29 -0.15 2.08; O 1.36 -1.55 -0.65; Al -2.52 1.31 -0.01; Mg 0.93 2.78 0.29; Mg 1.67 0.29 2.43; Mg -0.30 -2.26 2.05; Al -1.33 1.34 2.51; Al -0.72 1.93 -2.42; Al 2.31 -2.20 0.75; O 1.65 -1.73 2.28; O 0.66 2.84 -1.70; Al 3.44 0.54 0.09; Al -3.03 -1.67 0.59; O -2.20 2.31 -1.46; Mg -0.73 -1.43 -3.14"}}}}, "run_times": ["the guest's starting places, by geometry alone, 2 runs: 6 s each on 4 vCPUs (AMD EPYC 9755).", "relaxations with a learned potential, and not DFT, 24 runs (106 atoms): 6 to 20 s each on one shared H100.", "relaxations at each charge, in r²SCAN at the searches' cutoff, in our DFT code, 2 runs (106 atoms): 200 to 211 s each on one H100.", "relaxations at each charge, in r²SCAN at the searches' cutoff, in our DFT code, 12 runs (106 atoms): 277 to 673 s each on 4 vCPUs (AMD EPYC 9755).", "relaxations of the film with the guest taken out, in r²SCAN at the searches' cutoff, in our DFT code, 3 runs (105 atoms): 147 to 462 s each on 4 vCPUs (AMD EPYC 9755).", "single points in r²SCAN, with the search for lower states, in our DFT code, 3 runs (105 atoms): 51 to 168 s each on 8 vCPUs (AMD EPYC 9755).", "single points in r²SCAN, then r²SCAN+rVV10, then PBEsol, with the search for lower states, in our DFT code, 14 runs (105 to 106 atoms): 49 to 318 s each on 8 vCPUs (AMD EPYC, AMD EPYC 9755).", "single points in HSE06, then DD-PBE0, with the search for lower states, in our DFT code, 2 runs (105 atoms): 14 to 19 s each on one H200.", "single points in HSE06, then DD-PBE0, with the search for lower states, in our DFT code, 12 runs (106 atoms): 24 to 45 s each on one H100.", "the free atom in r²SCAN, in our DFT code (1 atoms): 597 s on 8 vCPUs (Intel Xeon).", "the free atom in r²SCAN+rVV10, in our DFT code (1 atoms): 1,055 s on 8 vCPUs (Intel Xeon).", "the free atom in PBEsol, in our DFT code (1 atoms): 42 s on 8 vCPUs (AMD EPYC).", "the free atom in HSE06, in our DFT code (1 atoms): 280 s on 8 vCPUs (Intel Xeon).", "the free atom in DD-PBE0, in our DFT code (1 atoms): 153 s on 8 vCPUs (AMD EPYC 9755).", "the guest's own crystal, relaxed in r²SCAN, in our DFT code (1 atoms): 18 s on 8 vCPUs (Intel Xeon).", "the guest's own crystal, relaxed in r²SCAN+rVV10, in our DFT code (1 atoms): 19 s on 8 vCPUs (Intel Xeon).", "the guest's own crystal, relaxed in PBEsol, in our DFT code (1 atoms): 13 s on 8 vCPUs (Intel Xeon)."]}